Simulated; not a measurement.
{"formula": "Cu2Mg(PO4)2", "space_group": "C2", "property": "relaxed structure and formation energy", "method": {"name": "r²SCAN", "program": "dft", "known_error": "On oxides and halides in our tests, it missed measured formation enthalpies by 0.07 eV per atom and volumes by 1% on average. Its competing phases and elements may have used any of our builds. Put on one zero, their energies agreed within 0.13 meV per atom in nine of ten, but about one magnetic run in fifty ended in another state."}, "notes": ["The hull is built from a list of measured and predicted phases of these elements, in the same method. Most of those were relaxed by a learned potential and then loosely by DFT, which in a few left the potential's cell as it was.", "In our tests the cohesive energies of 22 transition metals missed by 0.4 eV per atom on average, and a compound carries its elements' errors in proportion.", "A label such as Cu1 counts that element's sites, in the structure's order.", "The formation energy is relative to fcc Cu, hcp Mg, black P (measured enthalpies usually start from red P or else from white P, which lies higher) and O₂ molecules.", "Its gap is called direct or indirect in the zone of the magnetic cell, which is twice as large as the crystal's primitive cell and folds its bands.", "r²SCAN can choose the wrong magnetic order, or give one to a crystal that really has none."], "caution": "Some of these results are doubtful; see the notes after them.", "values": {"formation_energy_eV_per_atom": -1.992, "energy_above_hull_meV_per_atom": 75, "cohesive_energy_eV_per_atom": 4.99, "band_gap_eV": 1.44, "gap_is_direct": true, "least_direct_gap_eV": 1.44, "density_g_per_cm3": 3.99, "volume_Å3_per_atom": 10.94, "magnetic_order": "antiferromagnetic", "kind_of_order_is_decided_in_this_method": true, "net_moment_μB_per_formula_unit": 0.0, "dimensions_of_bonding": 3, "is_polar": true, "nearest_neighbours_Å": {"P–O": 1.52, "Cu–O": 1.86, "Mg–O": 2.03}, "neighbours": {"Cu1": "4 O (2 at 1.86 and 2 at 2.00 Å) [CuO₄ square]", "Cu2": "6 O (2 at 1.94, 2 at 2.03 and 2 at 2.59 Å)", "Mg": "6 O (2 at 2.03, 2 at 2.16 and 2 at 2.30 Å)", "P1 and P2": "4 O at 1.52 to 1.55 Å", "O1": "1 P at 1.52 Å and 2 Cu at 1.86 and 2.59 Å", "O2 and O3": "1 P at 1.54 to 1.55 Å, 1 Cu at 1.94 to 2.00 Å and 1 Mg at 2.16 to 2.30 Å", "O4": "1 P at 1.55 Å, 1 Mg at 2.03 Å and 1 Cu at 2.03 Å"}, "shortest_distances_of_other_pairs_Å": {"Cu–Mg": 3.12, "Cu–Cu": 3.76}, "lowest_mixture_of_other_formulas": [{"formula": "CuMgP2O7", "space_group": "P-1", "share_of_atoms": 0.846, "formation_energy_eV_per_atom": -2.303, "structure_is_from": "the Materials Project"}, {"formula": "CuO", "space_group": "C2/c", "share_of_atoms": 0.154, "formation_energy_eV_per_atom": -0.771, "structure_is_from": "the Materials Project"}], "energy_above_that_mixture_meV_per_atom": 75}, "structure": {"cell": {"a": 5.51, "b": 9.499, "c": 6.058, "beta": 116.24}, "sites": [["Cu", "2a", 0, 0, 0], ["Cu", "2b", 0, 0.2342, 0.5], ["Mg", "2a", 0, 0.3465, 0], ["P", "2a", 0, 0.6385, 0], ["P", "2b", 0, 0.8936, 0.5], ["O", "4c", 0.043, 0.9924, 0.3225], ["O", "4c", 0.1029, 0.5362, 0.8619], ["O", "4c", 0.2343, 0.7399, 0.1569], ["O", "4c", 0.2494, 0.7985, 0.6456]], "relaxed_in": "r²SCAN", "before_relaxation": {"source": "a calculated one from the Materials Project", "space_group": "C2", "cell": {"a": 5.556, "b": 9.719, "c": 6.12, "beta": 116.24}, "sites": [["Cu", "2a", 0, 0, 0], ["Cu", "2b", 0, 0.2335, 0.5], ["Mg", "2a", 0, 0.3477, 0], ["P", "2a", 0, 0.6376, 0], ["P", "2b", 0, 0.8935, 0.5], ["O", "4c", 0.0456, 0.9911, 0.3242], ["O", "4c", 0.1017, 0.5363, 0.8611], ["O", "4c", 0.2346, 0.7378, 0.1558], ["O", "4c", 0.2491, 0.7999, 0.6473]]}}, "notes_on_the_results": {"notes": ["DFT reaches this structure both by itself and after a learned potential has taken the relaxation's first steps. No distortion of lower symmetry was looked for, except any that an order of spins or orbitals brings, so the crystal may be unstable against one.", "Through its 4 O, Cu1 shares corners with 2 Cu (Cu–O–Cu 114°), 2 Mg and 4 P. Through its 6 O, Cu2 shares edges with 2 Mg and 1 P, and corners with 2 Cu (Cu–O–Cu 114°) and 4 P. Through its 6 O, Mg shares edges with 2 Cu and 1 P, and corners with 2 Cu and 4 P. Through its 4 O, P1 shares an edge with 1 Mg, and corners with 4 Cu and 2 Mg. Through its 4 O, P2 shares an edge with 1 Cu, and corners with 4 Cu and 2 Mg.", "Another structure of this formula, one from the Materials Project in space group P1, lies 71 meV per atom below the crystal. That structure has a formation energy of −2.063 eV per atom and 10.9 Å³ per atom, and is listed with 13 atoms in its primitive cell. On its own mesh of k-points, that structure's gap is 1.1 eV in r²SCAN (a full calculation may find another magnetic order, and a gap that differs by about 1 eV).", "Without a U, the gap in r²SCAN of a compound with moments on an open d shell can be several times too narrow."]}, "run_times": {"relaxation_and_ground_state": ["The learned potential PET-MAD, first guess at the structure, which DFT may not use (13 atoms): 19 s on 4 vCPUs (AMD EPYC).", "r²SCAN single point, 8 runs: from 5 s (13 atoms, 64 k-points, light settings) to 22 s (26 atoms, 32 k-points, spin-polarised, light settings) on 4 vCPUs (AMD EPYC), summing to 1.8 min.", "r²SCAN single point, 8 runs (spin-polarised): from 7 s (26 atoms, 32 k-points, light settings) to 35 s (26 atoms, 147 k-points) on 16 vCPUs (AMD EPYC), summing to 1.8 min.", "r²SCAN relaxation, 2 runs (13 atoms, spin-polarised): 10 s (48 k-points, 6 steps) and 56 s (135 k-points, 8 steps) on 16 vCPUs.", "r²SCAN single point with band energies, 2 runs (26 atoms, 147 k-points, spin-polarised): 37 s (bands at 23 k-points) and 73 s (bands at 123 k-points) on 16 vCPUs (AMD EPYC).", "Together these used 84 vCPU-minutes."]}}